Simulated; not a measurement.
{"formula": "RbCuZrSe3", "space_group": "Cmcm", "property": "an insulator's band gap by Slater's half-occupation idea, a semilocal stand-in for GW", "method": {"name": "the DFT-1/2 method, starting from the crystal as relaxed in r²SCAN+rVV10", "program": "VASP 6.6.1; Quantum ESPRESSO 7.5 for the free atoms' tabulated potentials", "run_in": "PBEsol-1/2", "in_general": "Ferreira, Marques and Teles's method (2008) adds to PBEsol the change in an atom's potential on losing half an electron, cut off to give the widest gap. It is self-consistent, without spin–orbit coupling. Against Tran and Blaha's measured gaps (2017), ours average 0.3 eV too wide for 32 semiconductors (at worst 1.0), and too narrow for five wide-gap oxides (0.5), seven wide-gap halides (1.0), and copper(I) oxide and halides (0.9). Quantum ESPRESSO's atomic code gives that change in the potential, and VASP the levels. Our own scripts trim the change, add it to the PAW data, choose the shells and radii, and find the band edges.", "caveats": ["The compounds of copper(I) that we compared with measurement have much Cu d at the top too. On average the gaps of three halides and an oxide came out 0.9 eV too narrow, and those of six chalcopyrites with S, Se or Te 0.3 eV.", "Its base functional and its rule for d shells were kept here partly because the alternatives overshot measured gaps further, and this crystal may have been among those compared."]}, "structure": {"cell": {"a": 3.891, "b": 15.067, "c": 10.187}, "sites": [["Rb", "4c", 0, 0.2543, 0.25], ["Cu", "4c", 0, 0.5346, 0.25], ["Zr", "4a", 0, 0, 0], ["Se", "4c", 0, 0.9374, 0.25], ["Se", "8f", 0, 0.3791, 0.5518]], "relaxed_in": "r²SCAN+rVV10", "starting_structure": "a calculated one from the Alexandria database"}, "values": {"band_gap_in_PBEsol-1/2_in_eV": 1.67, "excess_of_the_least_direct_gap_over_the_band_gap_in_PBEsol-1/2_in_eV": 0}, "notes_on_the_results": {"notes": ["Band gap in PBEsol-1/2, by VASP, on the structure that r²SCAN+rVV10 gave: 1.67 eV, direct, at Γ.", "In plain PBEsol, the valence top's projection on the atoms' orbitals is 59% Se p and 39% Cu d. Half an electron was taken from each of Se 4p and Cu 3d.", "The radii were scanned on a coarser k-mesh, where plain PBEsol gives a gap of 0.20 eV. Each shell was scanned with the other kept shells corrected. With Se 4p's potential cut off at 1.67, 1.95 and 2.29 Å, the gap is 1.57, 1.67 and 1.58 eV, against 0.80 without it, so 1.96 Å was taken, at the peak of a curve through those. With Cu 3d's potential cut off at 2.53 and 2.96 Å, the gap is 1.66 and 1.67 eV, against 0.81 without it, so 2.96 Å was taken, though that is the largest radius that was tried.", "With the correction, the projection is 50% Cu d and 49% Se p at the valence top, and 72% Zr d at the conduction bottom. The compounds of copper(I) that we compared with measurement have much Cu d at the top too. On average the gaps of three halides and an oxide came out 0.9 eV too narrow, and those of six chalcopyrites with S, Se or Te 0.3 eV.", "Band gap in r²SCAN+rVV10 itself, by our DFT code in the ground state: 0.48 eV, direct, at Γ."]}, "run_times": {"this_calculation": ["VASP, PBEsol-1/2 ground state and band-edge search, with the coarser runs that choose the correction (12 atoms, 81 k-points): 7.5 min on 16 vCPUs (AMD EPYC)."]}}